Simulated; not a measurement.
{"formula": "In3SeF7", "space_group": "P3m1", "property": "piezoelectric response", "method": {"name": "r²SCAN+rVV10, from the Berry phases and stresses of strained cells, the Born charges and the vibrations at Γ, at 0 K, with the response to a field in r²SCAN", "program": "dft", "known_error": "In our tests of r²SCAN on three crystals like wurtzite, d₃₃ was 2 to 20% from the measured one, and a soft crystal's coefficients, or those whose electrons' and atoms' parts largely cancel, can be much further off."}, "notes": ["The coefficients are the independent ones of one domain, in Voigt's notation, with x along a and y in the plane of a and b. e is for a held strain, and d for a free crystal. Both change sign in the inverted crystal.", "The remaining notes are on the crystal's structure and ground state.", "The gap of a halide in r²SCAN+rVV10 is typically 25 to 35% too narrow, by our tests."], "caution": "Some of these results are doubtful; see the notes after them.", "structure": {"cell": {"a": 6.814, "c": 5.673}, "sites": [["In", "3d", 0.1623, 0.8377, 0], ["Se", "1a", 0, 0, 0.3099], ["F", "1b", "1/3", "2/3", 0.8115], ["F", "3d", 0.4823, 0.5177, 0.1498], ["F", "3d", 0.8566, 0.1434, 0.8036]], "relaxed_in": "r²SCAN+rVV10", "starting_structure": "a calculated one from the Alexandria database"}, "values": {"largest_longitudinal_e_C_per_m2": 0.19, "largest_longitudinal_d_pC_per_N": null, "largest_shear_d_pC_per_N": null, "size_of_hydrostatic_d_pC_per_N": 2.3, "largest_longitudinal_g_mV_m_per_N": null, "largest_thickness_coupling_k2_percent": 0.9, "largest_shear_thickness_coupling_k2_percent": 2.8, "largest_clamped_film_e31f_C_per_m2": 0.27, "largest_harvesting_figure_GPa": 1.5, "e_C_per_m2": {"e15": 0.03, "e22": -0.19, "e31": -0.03, "e33": -0.02}, "d_pC_per_N": null, "elastic_constants_GPa": {"C11": 75.9, "C12": 26.0, "C13": 2.8, "C33": 11.9, "C44": 0.9, "C14": -0.3}}, "ground_state": {"method": "r²SCAN+rVV10", "program": "dft", "energy_above_hull_meV_per_atom": 141, "magnetic_order": "none"}, "notes_on_the_results": {"notes": ["Strain coefficients, for a free crystal, as calculated but too unsure to count: d₁₅ = 32.3, d₂₂ = −4.0, d₃₁ = −0.3 and d₃₃ = −1.7 pC/N.", "The longitudinal e is largest in size along (x, y, z) = (0.00, −1.00, 0.03), at +0.19 C/m². Of that, −0.08 comes from the electrons with the atoms held, and +0.27 from the atoms' shifts.", "A plate's most nearly longitudinal thickness vibration has a coupling k² of up to 0.9%, with the plate's normal along (x, y, z) = (0.00, 1.00, 0.03). Along it, the static permittivity with the cell held is 5.7, and the stiffness against stretching is 76 GPa. A shear thickness vibration's k² is up to 2.8%, with the normal along a. Its motion is along (x, y, z) = (0.00, 1.00, −0.01), with an e of 0.19 C/m² in size and a stiffness at zero field of 24.9 GPa. The static permittivity along that normal is 5.7.", "In a film that its substrate holds in the plane, the transverse coefficient e₃₁,f, which is the charge on its faces for a stretch in the plane, is up to 0.27 C/m² in size, with the film's normal along (x, y, z) = (0.00, −0.99, 0.10). With that normal, e₃₁,f is −0.27 C/m² for a stretch along (x, y, z) = (1.00, 0.00, 0.00), against −0.04 for one across that. Of the −0.27, +0.15 comes from the electrons with the atoms held, and −0.42 from the atoms' shifts, to which the vibration at 181 cm⁻¹ (54% Se and 41% In, by kinetic energy) gives −0.24. The harvesting figure e₃₁,f²/ε is up to 1.5 GPa, with the normal along (x, y, z) = (0.00, −0.99, 0.14), where the film's relative permittivity is 5.8.", "The strain coefficients d are too unsure to count one by one, since together they would change by more than a quarter with C₁₁, C₂₂, … C₆₆ each 1 GPa stiffer and the vibrations stiffer by their likely error. Most of that change comes from the elastic constants. So stiffened, the largest longitudinal d would be 7.5 pC/N, a plate's largest voltage coefficient g would be 161 mV m/N and the largest shear coefficient would be 15.9 pC/N. The hydrostatic coefficient, which is the polarisation that an equal pressure on all sides gives, is less sensitive, and is 2.3 pC/N in size. For a field along the polar axis, in whichever sense gives the larger result, the least of the three principal strain coefficients is 0.3 pC/N. That is no further from zero than its error of 0.8 pC/N, so its sign isn't settled.", "Those oversensitive figures came out as follows: the largest longitudinal d 14.4 pC/N, a plate's largest g 315.6 mV m/N and the largest shear coefficient 33.3 pC/N.", "The stiffness against its softest strain is too small, or too uncertain, to tell whether the structure is mechanically stable."]}, "run_times": {"this_property": ["r²SCAN+rVV10 finite-difference Γ-point phonons with their ground state (11 atoms, 48 k-points): 46 s on 16 vCPUs (Intel Xeon).", "r²SCAN DFPT permittivity and Born charges with their ground state (11 atoms, 48 k-points, further k-points of its own for the field's response): 11 s on 16 vCPUs (AMD EPYC).", "r²SCAN+rVV10 single point with Berry-phase polarisation, 5 runs (11 atoms, 80 k-points): 21 to 32 s each on 4 vCPUs (Intel Xeon), summing to 2.5 min.", "Together these used 25 vCPU-minutes."]}}